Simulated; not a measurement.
{"formula": "C7H6N2O2S", "space_group": "Pna2_1", "property": "relaxed structure and formation energy", "method": {"name": "r²SCAN+rVV10", "program": "dft", "known_error": "On molecular and organic crystals with hydrogen in our tests, none with a Hubbard U, it put 14 formation energies 0.1 eV per atom below their measured enthalpies, and made volumes 5% too small, on average. Its competing phases and elements may have used any of our builds. Put on one zero, their energies agreed within 0.13 meV per atom in nine of ten, but about one magnetic run in fifty ended in another state."}, "notes": ["The hull is built from a list of measured and predicted phases of these elements, in the same method. Most of those were relaxed by a learned potential and then loosely by DFT, which in a few left the potential's cell as it was.", "The formation energy leaves out zero-point energy, which matters with so much hydrogen, and in our tests those of compounds rich in N–H bonds lay 0.06 to 0.19 eV per atom below their measured enthalpies.", "The cohesive energy is relative to free atoms, and not to free molecules.", "An organic compound can lie far above the hull and still keep, since its bonds change only over high barriers.", "The groups are judged by their atoms' distances, and leave out bonds to metals.", "A label such as C1 counts that element's sites, in the structure's order.", "The formation energy is relative to graphite, H₂ molecules, O₂ molecules, N₂ molecules and orthorhombic S₈.", "Our list of phases has no other structure of this formula, so none was compared."], "caution": "Some of these results are doubtful; see the notes after them.", "structure": {"cell": {"a": 8.966, "b": 12.33, "c": 7.088}, "sites": [["C", "4a", 0.0183, 0.1885, 0], ["C", "4a", 0.1007, 0.8481, 0.3668], ["C", "4a", 0.1018, 0.8, 0.1888], ["C", "4a", 0.1817, 0.4033, 0.5973], ["C", "4a", 0.1791, 0.4515, 0.7733], ["C", "4a", 0.2121, 0.9245, 0.4051], ["C", "4a", 0.2087, 0.8271, 0.0553], ["H", "4a", 0.0176, 0.7399, 0.156], ["H", "4a", 0.0982, 0.4248, 0.4935], ["H", "4a", 0.0946, 0.5101, 0.8103], ["H", "4a", 0.1595, 0.0789, 0.886], ["H", "4a", 0.2406, 0.1666, 0.0521], ["H", "4a", 0.2059, 0.7889, 0.9177], ["O", "4a", 0.1123, 0.9657, 0.6956], ["O", "4a", 0.1777, 0.5402, 0.1202], ["N", "4a", 0.1485, 0.1414, 0.9786], ["N", "4a", 0.2165, 0.9804, 0.5847], ["S", "4a", 0.0141, 0.7075, 0.6461]], "relaxed_in": "r²SCAN+rVV10", "before_relaxation": {"source": "a measured one from the Crystallography Open Database", "space_group": "Pna2_1", "cell": {"a": 9.077, "b": 12.808, "c": 7.145}, "sites": [["C", "4a", 0.0129, 0.191, 0], ["C", "4a", 0.1046, 0.8466, 0.369], ["C", "4a", 0.1124, 0.7988, 0.1941], ["C", "4a", 0.1827, 0.4043, 0.6054], ["C", "4a", 0.1866, 0.4527, 0.7767], ["C", "4a", 0.2076, 0.9249, 0.4041], ["C", "4a", 0.2185, 0.8276, 0.065], ["H", "4a", 0.0452, 0.7466, 0.1637], ["H", "4a", 0.1126, 0.4238, 0.5171], ["H", "4a", 0.118, 0.5041, 0.8061], ["H", "4a", 0.159, 0.098, 0.9051], ["H", "4a", 0.218, 0.179, 0.0161], ["H", "4a", 0.2223, 0.7943, 0.9494], ["O", "4a", 0.1034, 0.9682, 0.6887], ["O", "4a", 0.1906, 0.5362, 0.1219], ["N", "4a", 0.1413, 0.1481, 0.9789], ["N", "4a", 0.2061, 0.98, 0.5838], ["S", "4a", 0.021, 0.7111, 0.6472]]}}, "values": {"formation_energy_eV_per_atom": -0.059, "energy_above_hull_meV_per_atom": 387, "cohesive_energy_eV_per_atom": 4.86, "band_gap_eV": 1.57, "gap_is_direct": true, "least_direct_gap_eV": 1.57, "density_g_per_cm3": 1.54, "volume_Å3_per_atom": 10.88, "magnetic_order": "none", "covalent_groups_of_non_metals_per_formula_unit": {"C7H6N2O2S": 1}, "dimensions_of_bonding": 0, "is_polar": true, "nearest_neighbours_Å": {"H–N": 1.02, "C–H": 1.08, "O–N": 1.23, "C–N": 1.31, "C–C": 1.38, "C–S": 1.67}, "neighbours": {"C1": "1 N at 1.31 Å, 1 C at 1.49 Å (N–C–C 115°) and 1 S at 1.67 Å", "C2": "3 C (1 at 1.39, 1 at 1.40 and 1 at 1.49 Å)", "C3, C4, C5 and C7": "1 H at 1.08 Å and 2 C at 1.38 to 1.39 Å (C–C–C 119 to 121°)", "C6": "2 C at 1.39 and 1.40 Å and 1 N at 1.45 Å", "H1, H2, H3 and H6": "1 C at 1.08 Å", "H4": "1 N at 1.02 Å, facing 1 O at 1.99 Å (N–H···O 162°)", "H5": "1 N at 1.02 Å, facing 1 S at 2.35 Å (N–H···S 164°)", "O1 and O2": "1 N at 1.23 Å", "N1": "2 H at 1.02 Å (119° apart) and 1 C at 1.31 Å", "N2": "2 O at 1.23 Å (123° apart) and 1 C at 1.45 Å", "S": "1 C at 1.67 Å"}, "lowest_mixture_of_other_formulas": [{"formula": "C", "share_of_atoms": 0.365}, {"formula": "NH4CH2O2N", "space_group": "Ibam", "share_of_atoms": 0.262, "formation_energy_eV_per_atom": -0.731, "structure_is_from": "the Materials Project"}, {"formula": "(NH4)2SO4", "space_group": "Pna2_1", "share_of_atoms": 0.238, "formation_energy_eV_per_atom": -0.92, "structure_is_from": "the Materials Project"}, {"formula": "(NH4)2S5", "space_group": "P2_1/c", "share_of_atoms": 0.119, "formation_energy_eV_per_atom": -0.3, "structure_is_from": "the Materials Project"}, {"formula": "N2", "space_group": "P4_2/mnm", "share_of_atoms": 0.016, "formation_energy_eV_per_atom": -0.047, "structure_is_from": "the Materials Project"}], "energy_above_that_mixture_meV_per_atom": 387}, "measured": ["Measured at 300 K: a = 9.077 Å, b = 12.808 Å and c = 7.145 Å (Eccles et al., Crystal Growth & Design, 2014; COD 4510565). The relaxed volume is 5.7% smaller. In the measured cell, the relaxed fractional coordinates put every atom but H within 0.13 Å of its measured place, and every H within 0.38 Å. A measured place of H is often rough, above all where it was found with X-rays, which hardly see H and put it too near the atom that it is bonded to."], "notes_on_the_results": {"notes": ["DFT reaches this structure both by itself and after a learned potential has taken the relaxation's first steps. No distortion of lower symmetry was looked for, except any that an order of spins or orbitals brings, so the crystal may be unstable against one.", "Its volume ends 6% smaller than in the measured structure from which it began. The calculation leaves out thermal and zero-point expansion.", "The strongest bonds, judged by their lengths, form separate C₇H₆O₂N₂S groups, and the shortest contact between those is H–O at 1.99 Å. Between atoms other than H it is O–N at 2.97 Å.", "No moments survive from a start with parallel spins.", "The band gap is direct, at Γ.", "In our tests on crystals of molecules, so narrow a gap in r²SCAN+rVV10 was typically 25 to 40% narrower than HSE06's, which may itself be too narrow."]}, "run_times": {"relaxation_and_ground_state": ["The learned potential PET-MAD, first guess at the structure, which DFT may not use (72 atoms): 26 s on 4 vCPUs (Intel Xeon).", "r²SCAN+rVV10 single point, 2 runs (72 atoms, 12 k-points, spin-polarised): 20 to 35 s each on 16 vCPUs.", "r²SCAN+rVV10 relaxation, 4 runs (72 atoms): from 17 s (12 k-points, 5 steps) to 23 s (48 k-points, 2 steps) on 16 vCPUs (AMD EPYC), summing to 86 s.", "r²SCAN+rVV10 single point with band energies, 2 runs (72 atoms, 18 k-points): 20 s (bands at 9 k-points) and 44 s (bands at 44 k-points) on 16 vCPUs (AMD EPYC).", "Together these used 56 vCPU-minutes."]}}